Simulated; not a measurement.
{"formula": "BaCa2YAu4", "space_group": "R-3m", "property": "relaxed structure and formation energy", "method": {"name": "r²SCAN", "program": "our DFT code", "known_error": "On alloys and other crystals with few anions or none in our tests, it missed measured formation enthalpies by 0.05 eV per atom and volumes by 1.5% on average. Its competing phases and elements may have used any of our builds. Put on one zero, their energies agreed within 0.13 meV per atom in nine of ten, but about one magnetic run in fifty ended in another state."}, "notes": ["A learned potential took the relaxation's first steps, and DFT finished it. No distortion of lower symmetry was looked for, except any that an order of spins or orbitals brings, so the crystal may be unstable against one.", "The values with spin–orbit coupling rest on a further run, with no atom moved. All the others leave it out. In our tests on six compounds, our DFT code and VASP differed by 0.01 eV per atom on average in the coupling's effect on the formation energy.", "The hull is built from a list of measured and predicted phases of these elements, in the same method. Most of those were relaxed by a learned potential and then loosely by DFT, which in a few left the potential's cell as it was.", "In our tests the cohesive energies of 22 transition metals missed by 0.4 eV per atom on average, and a compound carries its elements' errors in proportion.", "The states at the Fermi level are averaged over about 0.1 eV.", "A label such as Au1 counts that element's sites, in the structure's order.", "Our list of phases has no other structure of this formula, so none was compared."], "structure": {"cell": {"a": 5.101, "c": 27.813}, "sites": [["Ba", "3a", 0, 0, 0], ["Ca", "6c", 0, 0, 0.2422], ["Y", "3b", 0, 0, 0.5], ["Au", "6c", 0, 0, 0.1329], ["Au", "6c", 0, 0, 0.3944]], "relaxed_in": "r²SCAN", "before_relaxation": {"source": "a calculated one from the Alexandria database", "space_group": "R-3m", "cell": {"a": 5.148, "c": 28.042}, "sites": [["Ba", "3a", 0, 0, 0], ["Ca", "6c", 0, 0, 0.242], ["Y", "3b", 0, 0, 0.5], ["Au", "6c", 0, 0, 0.1319], ["Au", "6c", 0, 0, 0.3946]]}}, "values": {"formation_energy_eV_per_atom": -0.807, "energy_above_hull_meV_per_atom": 56, "cohesive_energy_eV_per_atom": 3.81, "band_gap_eV": 0.0, "states_at_fermi_level_per_eV_per_atom": 0.6, "unenhanced_sommerfeld_coefficient_mJ_per_K2_per_mol_of_atoms": 1.42, "density_g_per_cm3": 8.7, "volume_Å3_per_atom": 26.11, "magnetic_order": "none", "formation_energy_with_spin_orbit_eV_per_atom": -0.817, "band_gap_with_spin_orbit_eV": 0.0, "states_at_fermi_level_with_spin_orbit_per_eV_per_atom": 0.64, "dimensions_of_bonding": 3, "is_polar": false, "nearest_neighbours_Å": {"Y–Au": 2.94, "Ca–Au": 3.04, "Ba–Au": 3.4}, "neighbours": {"Ba": "8 Au (6 at 3.40 and 2 at 3.70 Å) and 6 Ca at 3.89 Å", "Ca": "7 Au (1 at 3.04, 3 at 3.06 and 3 at 3.17 Å), 3 Y at 3.62 Å and 3 Ba at 3.89 Å", "Y": "8 Au (2 at 2.94 and 6 at 3.09 Å) [cube]", "Au1": "4 Ca (1 at 3.04 and 3 at 3.17 Å), 3 Y at 3.09 Å, 6 Au (3 at 3.49 and 3 at 3.56 Å) and 1 Ba at 3.70 Å", "Au2": "1 Y at 2.94 Å, 3 Ca at 3.06 Å, 3 Ba at 3.40 Å and 3 Au at 3.56 Å"}, "lowest_mixture_of_other_formulas": [{"formula": "CaAu", "space_group": "P2_1/m", "share_of_atoms": 0.5, "formation_energy_eV_per_atom": -0.853, "structure_is_by_analogy": true}, {"formula": "BaAu", "space_group": "Pnma", "share_of_atoms": 0.25, "formation_energy_eV_per_atom": -0.789, "structure_is_from": "the Materials Project"}, {"formula": "YAu", "space_group": "Cmcm", "share_of_atoms": 0.25, "formation_energy_eV_per_atom": -0.957, "structure_is_from": "the Materials Project"}], "energy_above_that_mixture_meV_per_atom": 56}, "notes_on_the_results": {"notes": ["The formation energy is relative to bcc Ba, fcc Ca, hcp Y (ferromagnetic in r²SCAN, unlike the real metal; the moments lower that metal by about 40 meV per Y atom) and fcc Au.", "No lower state came from starting with parallel spins."]}, "run_times": {"relaxation_and_ground_state": ["The learned potential PET-MAD, first guess at the structure, which DFT may not use (8 atoms): 15 s on 4 vCPUs (AMD EPYC).", "Our DFT code, r²SCAN single point, 5 runs (8 atoms): from 8 s (196 k-points, light settings) to 18 s (500 k-points) on 4 vCPUs (AMD EPYC), summing to 70 s.", "Our DFT code, r²SCAN relaxation (8 atoms, 242 k-points, 6 steps): 11 s on 16 vCPUs (AMD EPYC).", "Our DFT code, r²SCAN single point with band energies (8 atoms, 256 k-points, bands at 150 k-points): 11 s on 16 vCPUs (AMD EPYC).", "Our DFT code, r²SCAN single point with density of states (8 atoms, 108 k-points, 864-point k-mesh for the density of states): 21 s on 4 vCPUs (AMD EPYC).", "Our DFT code, r²SCAN+SOC single point with density of states (8 atoms, 108 k-points, 864-point k-mesh for the density of states): 24 s on 16 vCPUs (AMD EPYC).", "Together these used 19 vCPU-minutes."]}}